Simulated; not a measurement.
{"formula": "KCu2VSe4", "space_group": "Ama2", "property": "relaxed structure and formation energy", "method": {"name": "r²SCAN", "program": "dft", "known_error": "On compounds other than oxides and halides in our tests, it missed measured formation enthalpies by 0.06 eV per atom and volumes by 1.6% on average. Its competing phases and elements may have used any of our builds. Put on one zero, their energies agreed within 0.13 meV per atom in nine of ten, but about one magnetic run in fifty ended in another state."}, "notes": ["A learned potential took the relaxation's first steps, and DFT finished it. No distortion of lower symmetry was looked for, except any that an order of spins or orbitals brings, so the crystal may be unstable against one.", "The hull is built from a list of measured and predicted phases of these elements, in the same method. Most of those were relaxed by a learned potential and then loosely by DFT, which in a few left the potential's cell as it was.", "In our tests the cohesive energies of 22 transition metals missed by 0.4 eV per atom on average, and a compound carries its elements' errors in proportion.", "A label such as Cu1 counts that element's sites, in the structure's order.", "The formation energy is relative to bcc K, fcc Cu, bcc V and trigonal Se.", "Our list of phases has no other structure of this formula, so none was compared.", "r²SCAN puts Cu's and Ag's filled d levels too high, so such a compound's gap is typically 0.6 to 1.1 eV too narrow, and can close."], "values": {"formation_energy_eV_per_atom": -0.823, "energy_above_hull_meV_per_atom": 0, "cohesive_energy_eV_per_atom": 3.75, "band_gap_eV": 1.0, "gap_is_direct": false, "least_direct_gap_eV": 1.09, "density_g_per_cm3": 4.46, "volume_Å3_per_atom": 24.81, "magnetic_order": "none", "dimensions_of_bonding": 3, "is_polar": true, "nearest_neighbours_Å": {"V–Se": 2.29, "Cu–Se": 2.39, "K–Se": 3.42}, "neighbours": {"K": "9 Se at 3.42 to 3.84 Å [2 more Se at 4.30 Å]", "Cu1 and Cu2": "4 Se at 2.39 to 2.40 Å and 2 V at 2.78 to 2.79 Å [CuSe₄ tetrahedron, angles 105 to 118°]", "V": "4 Se (1 at 2.29, 2 at 2.32 and 1 at 2.36 Å) and 4 Cu (3 at 2.78 and 1 at 2.79 Å) [VSe₄ tetrahedron]", "Se1": "1 V at 2.29 Å, 1 Cu at 2.39 Å (V–Se–Cu 73°) and 4 K (1 at 3.42, 1 at 3.44 and 2 at 3.84 Å)", "Se2": "1 V at 2.36 Å, 3 Cu at 2.40 Å and 1 K at 3.55 Å", "Se3": "1 V at 2.32 Å, 2 Cu at 2.39 Å and 2 K at 3.55 and 3.77 Å"}, "shortest_distances_of_other_pairs_Å": {"Cu–Cu": 3.81}, "lowest_mixture_of_other_formulas": [{"formula": "Cu3VSe4", "space_group": "P-43m", "share_of_atoms": 0.5, "formation_energy_eV_per_atom": -0.576, "structure_is_from": "the Materials Project"}, {"formula": "K2CuVSe4", "space_group": "Fddd", "share_of_atoms": 0.5, "formation_energy_eV_per_atom": -1.063, "structure_is_from": "the Materials Project"}], "energy_above_that_mixture_meV_per_atom": -4}, "measured": ["Measured at an unlisted temperature: a = 7.580 Å, b = 18.484 Å and c = 5.565 Å (Tillinski et al., Acta Crystallographica C, 1999; COD 2009345). The relaxed volume is 1.8% larger. In the measured cell, the relaxed fractional coordinates put every atom within 0.06 Å of its measured place.", "Measured: volume 24.37 Å³/atom (293 K, diffraction)."], "structure": {"cell": {"a": 7.625, "b": 18.706, "c": 5.566}, "sites": [["K", "4b", 0.25, 0.1846, 0], ["Cu", "4a", 0, 0, 0.2528], ["Cu", "4b", 0.25, 0.3921, 0.2358], ["V", "4b", 0.25, 0.3921, 0.7364], ["Se", "4b", 0.25, 0.2918, 0.5017], ["Se", "4b", 0.25, 0.4951, 0.4926], ["Se", "8c", -0.0007, 0.1092, 0.4746]], "relaxed_in": "r²SCAN", "before_relaxation": {"source": "a measured one from the Crystallography Open Database", "space_group": "Ama2", "cell": {"a": 7.58, "b": 18.484, "c": 5.565}, "sites": [["K", "4b", 0.25, 0.1841, 0], ["Cu", "4a", 0, 0, 0.2611], ["Cu", "4b", 0.25, 0.3911, 0.2395], ["V", "4b", 0.25, 0.3905, 0.7405], ["Se", "4b", 0.25, 0.2892, 0.5069], ["Se", "4b", 0.25, 0.4952, 0.4963], ["Se", "8c", 0.0019, 0.1118, 0.479]]}}, "notes_on_the_results": {"notes": ["Through its 4 Se, Cu1 shares edges with 2 V, and corners with 6 Cu (Cu–Se–Cu 105 to 113°). Through its 4 Se, Cu2 shares edges with 2 V, and corners with 4 Cu (Cu–Se–Cu 108 to 113°). Through its 4 Se, V shares edges with 4 Cu. That count leaves out K.", "The relaxed crystal is itself among the listed phases, one from the Materials Project, and the Materials Project or the COD lists a sample in its space group.", "No moments survive from a start with parallel spins.", "The band gap is indirect, from the zone-boundary point k = (0, 0.5, 0.5) to Γ. The least direct gap lies at the zone-boundary point k = (0, 0.5, 0.5). Here k is in the reciprocal axes of the conventional cell."]}, "run_times": {"relaxation_and_ground_state": ["r²SCAN single point, 2 runs (16 atoms): 44 s (24 k-points, spin-polarised) and 48 s (120 k-points) on 4 vCPUs (AMD EPYC).", "r²SCAN relaxation (16 atoms, 24 k-points, 5 steps): 28 s on 4 vCPUs (AMD EPYC).", "r²SCAN single point with band energies (16 atoms, 24 k-points, bands at 49 k-points): 21 s on 16 vCPUs (AMD EPYC).", "r²SCAN single point with band energies, 2 runs (16 atoms, 24 k-points): 22 s (bands at 6 k-points) and 49 s (bands at 28 k-points) on 4 vCPUs (AMD EPYC).", "Together these used 18 vCPU-minutes."]}}